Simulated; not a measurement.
{"formula": "Li7NbO6", "space_group": "R3", "property": "point defect", "of": {"defect": "Mg on Li's site", "site": ["Li", "3a", 0, 0, 0]}, "method": {"name": "HSE06 supercell at one k-point, with the atoms held where r²SCAN left them after a search in PBEsol, and corrected for its size", "program": "VASP 6.6.1, with our DFT code for the band gap and the permittivities, and pydefect 0.10.1 for the correction"}, "notes": ["Charges from +1 to −1 were calculated, in a supercell of 84 atoms whose images lie 9.7 Å apart. There, at one mean-value k-point, away from Γ, VASP relaxed twelve defect structures with PBEsol, and then, with r²SCAN, the best at each charge that the defect held. A relaxation stops, often at its first step in the second functional, once it is predicted to gain under 4 meV more in the first or 8 meV in the second, and that gain is counted. One that runs out of steps may have up to 50 meV left. The size correction (after Kumagai and Oba) uses a static permittivity of 12.5 to 15.8 by axis. Of three sites it is on the one that is lowest at a charge of +1, by 0.55 and 0.62 eV in PBEsol. Its other charges were started only there, and on another site its levels may differ.", "Only the nearest neighbours are listed, so longer bonds may be left out.", "In such a compound of Nb, HSE06's gap may be too wide as well as too narrow, and the levels' depths err with it.", "The remaining notes are on the crystal's structure and ground state.", "In a wide-gap oxide of Ti, V, Nb, Ta, Mo or W, the gap in r²SCAN is typically 0 to 15% below the measured edge of absorption, by our tests."], "caution": "Some of these results are doubtful; see the notes after them.", "structure": {"cell": {"a": 5.516, "c": 14.576}, "sites": [["Li", "3a", 0, 0, 0], ["Li", "9b", 0.0065, 0.3886, 0.4619], ["Li", "9b", 0.0151, 0.7278, 0.5645], ["Nb", "3a", 0, 0, 0.3477], ["O", "9b", 0.0486, 0.6771, 0.095], ["O", "9b", 0.0549, 0.3531, 0.932]], "relaxed_in": "r²SCAN", "starting_structure": "a calculated one from the Materials Project"}, "values": {"host_band_gap_eV": 5.36, "stable_charges": [1, 0], "further_charges_may_be_stable": true, "transition_levels": [{"charges": "+1/0", "above_valence_band_eV": 4.39, "below_conduction_band_eV": 0.97}]}, "ground_state": {"method": "r²SCAN", "program": "our DFT code", "energy_above_hull_meV_per_atom": 39, "magnetic_order": "none"}, "notes_on_the_results": {"notes": ["The perfect crystal gains by a distortion that a defect or a carrier set off in another calculation, so it is probably unstable at 0 K, and these numbers are for the undistorted form.", "VASP then ran HSE06 on two of the defect's structures and on the perfect cell, with the atoms held. Those are the states that were stable in r²SCAN or might become so, and the hybrid hasn't tested any other charge. The valence-band top is the perfect cell's highest level, moved by r²SCAN's step from its k-point to the true top, and the gap of 5.4 eV is HSE06's by our DFT code.", "As the Fermi level rises through the gap, the defect's charge goes from +1 to 0. (+1/0) lies 4.39 eV above the valence-band top and 0.97 eV below the conduction-band bottom. No negative state was found to be stable in the gap (but no starting structure put a second electron into the first one's distortion).", "Counting from the valence-band top, the study from r²SCAN's energies, in the same gap, has (+1/0) at 4.04 eV. That study's energy at a charge of 0 isn't plain r²SCAN's, whose self-interaction tends to spread a carrier. The trapped electron's energy is taken from its orbital, as calculated in the same structure without that carrier.", "At a charge of +1, it has 6 O at 2.08 to 2.18 Å and 3 Li at 2.60 Å, where Li had 6 O at 2.07 to 2.37 Å and 3 Li at 2.45 Å. At a charge of 0, with one unpaired electron and 87% of the atoms' spin on one Nb, it has 6 O at 2.05 to 2.20 Å and 3 Li at 2.58 to 2.61 Å, where Li had 6 O at 2.07 to 2.37 Å and 3 Li at 2.45 Å.", "With self-interaction taken out, the study in r²SCAN traps an electron 1.33 eV from the conduction-band bottom, at a charge of 0. Methods can differ by half an eV or more on such a carrier, even on one structure.", "At a charge of −1 the extra electrons spread widely from each of the search's usual starting structures that settled in PBEsol, whose conduction band lies too low. A DX centre isn't ruled out."], "on_the_method": {"known_error": "Twenty donors' levels were 0.13 eV from measured ones on average, but the eight deeper than 0.1 eV were 0.3 off and the worst 1.2."}}, "run_times": {"this_property": ["Our DFT code, r²SCAN single point (14 atoms, 4×4×4 k-mesh): 5 s on 4 vCPUs (Intel Xeon Platinum 8124M).", "Our DFT code, HSE06 single point with band energies (14 atoms, 50 k-points, bands at 4 k-points): 50 s on 16 vCPUs (Intel Xeon).", "Our DFT code, r²SCAN single point with band energies (14 atoms, 196 k-points, bands at 4 k-points): 6 s on 4 vCPUs (AMD EPYC 9R45).", "Our DFT code, r²SCAN DFPT Γ-point phonons, permittivity and Born charges with their ground state (14 atoms, 4×4×4 k-mesh, further k-points of its own for the field's response): 20 s on 16 vCPUs (AMD EPYC).", "pydefect, finite-size charge corrections, 18 runs: 1 to 3 s each on 4 vCPUs (AMD EPYC), summing to 36 s.", "Its runs, timed or not, include those on the perfect crystal, and the semilocal search for the defect's structures."]}}